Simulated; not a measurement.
{"formula": "Mg2TiRh4Ga", "space_group": "P4/mmm", "property": "relaxed structure and formation energy", "method": {"name": "r²SCAN", "program": "dft", "known_error": "On alloys and other crystals with few anions or none in our tests, it missed measured formation enthalpies by 0.05 eV per atom and volumes by 1.5% on average. Its competing phases and elements may have used one too. Put on one zero, their energies agreed within 0.13 meV per atom in nine of ten, but about one magnetic run in fifty ended in another state."}, "notes": ["A learned potential took the relaxation's first steps, and DFT finished it. No distortion of lower symmetry was looked for, except any that an order of spins or orbitals brings, so the crystal may be unstable against one.", "The hull is built from a list of measured and predicted phases of these elements, in the same method. Most of those were relaxed by a learned potential and then loosely by DFT, which in a few left the potential's cell as it was.", "In our tests the cohesive energies of 22 transition metals missed by 0.4 eV per atom on average, and a compound carries its elements' errors in proportion.", "The states at the Fermi level are averaged over about 0.1 eV.", "A label such as Mg1 counts that element's sites, in the structure's order.", "Our list of phases has no other structure of this formula, so none was compared."], "structure": {"cell": {"a": 4.302, "c": 6.122}, "sites": [["Mg", "1a", 0, 0, 0], ["Mg", "1d", 0.5, 0.5, 0.5], ["Ti", "1b", 0, 0, 0.5], ["Rh", "4i", 0, 0.5, 0.2487], ["Ga", "1c", 0.5, 0.5, 0]], "relaxed_in": "r²SCAN", "before_relaxation": {"source": "a calculated one from the Open Quantum Materials Database", "space_group": "P4/mmm", "cell": {"a": 4.335, "c": 6.181}, "sites": [["Mg", "1a", 0, 0, 0], ["Mg", "1d", 0.5, 0.5, 0.5], ["Ti", "1b", 0, 0, 0.5], ["Rh", "4i", 0, 0.5, 0.2498], ["Ga", "1c", 0.5, 0.5, 0]]}}, "values": {"formation_energy_eV_per_atom": -0.795, "energy_above_hull_meV_per_atom": 0, "cohesive_energy_eV_per_atom": 4.88, "band_gap_eV": 0.0, "states_at_fermi_level_per_eV_per_atom": 0.23, "unenhanced_sommerfeld_coefficient_mJ_per_K2_per_mol_of_atoms": 0.54, "density_g_per_cm3": 8.47, "volume_Å3_per_atom": 14.16, "magnetic_order": "none", "dimensions_of_bonding": 3, "is_polar": false, "nearest_neighbours_Å": {"Mg–Rh": 2.64, "Rh–Ga": 2.64, "Ti–Rh": 2.64}, "neighbours": {"Mg1": "8 Rh at 2.64 Å, 4 Ga at 3.04 Å and 2 Ti at 3.06 Å", "Mg2": "8 Rh at 2.64 Å, 4 Ti at 3.04 Å and 2 Ga at 3.06 Å", "Ti": "8 Rh at 2.64 Å and 6 Mg (4 at 3.04 and 2 at 3.06 Å)", "Rh": "4 Mg at 2.64 Å, 2 Ga at 2.64 Å, 2 Ti at 2.64 Å and 6 Rh (4 at 3.04, 1 at 3.05 and 1 at 3.08 Å)", "Ga": "8 Rh at 2.64 Å and 6 Mg (4 at 3.04 and 2 at 3.06 Å)"}, "lowest_mixture_of_other_formulas": [{"formula": "MgRh3Ga2", "space_group": "P-3m1", "share_of_atoms": 0.375, "formation_energy_eV_per_atom": -0.778, "structure_is_by_analogy": true}, {"formula": "Mg2TiRh3", "space_group": "Cmmm", "share_of_atoms": 0.375, "formation_energy_eV_per_atom": -0.755, "structure_is_from": "Alexandria"}, {"formula": "MgTiRh2", "space_group": "P4/mmm", "share_of_atoms": 0.25, "formation_energy_eV_per_atom": -0.838, "structure_is_from": "OQMD"}], "energy_above_that_mixture_meV_per_atom": -10}, "notes_on_the_results": {"notes": ["The formation energy is relative to hcp Mg, ω-Ti (lower in r²SCAN than its usual form), fcc Rh and α-Ga.", "No lower state came from starting with parallel or opposed spins."]}, "run_times": {"relaxation_and_ground_state": ["The learned potential PET-MAD, first guess at the structure, which DFT may not use (8 atoms): 11 s on 4 vCPUs (Intel Xeon).", "r²SCAN single point, 11 runs: from 8 s (8 atoms, 256 k-points, light settings) to 47 s (16 atoms, 128 k-points, spin-polarised, light settings) on 4 vCPUs (AMD EPYC), summing to 3.2 min.", "r²SCAN relaxation (8 atoms, 360 k-points, 5 steps): 20 s on 4 vCPUs (AMD EPYC).", "r²SCAN relaxation (8 atoms, 768 k-points, 5 steps): 12 s on 16 vCPUs (AMD EPYC).", "r²SCAN single point with band energies (8 atoms, 392 k-points, bands at 193 k-points): 22 s on 4 vCPUs (AMD EPYC).", "Together these used 19 vCPU-minutes."]}}